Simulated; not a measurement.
{"formula": "MgPdAs", "space_group": "F-43m", "property": "plasma frequency and Fermi velocity", "method": {"name": "r²SCAN", "program": "The DFT code and BoltzTraP2 26.3.1", "known_error": "In our tests on 28 metals, its plasma frequencies missed the measured ones by 13% in the median and were mostly too high, most of all in the magnets Fe and FeSn, at 1.7 and 2.6 times the measured."}, "notes": ["BoltzTraP2 interpolated the bands from 120 irreducible k-points. The sums over the Fermi surface are at 300 K, without spin–orbit coupling. The plasma frequency is Drude's, unscreened. All electrons are taken to have one mean free path λ, which isn't calculated. Correlations that make electrons heavier are left out."], "caution": "The crystal's structure or ground state is in some doubt; see the notes after the results.", "structure": {"cell": {"a": 6.037}, "sites": [["Mg", "4a", 0, 0, 0], ["Pd", "4c", 0.25, 0.25, 0.25], ["As", "4b", 0.5, 0.5, 0.5]], "relaxed_in": "r²SCAN", "starting_structure": "a calculated one, made by putting other elements into a structure from the Materials Project or the Crystallography Open Database and relaxing it with the learned potential PET-OMat"}, "values": {"plasma_frequency_eV": 6.01, "rms_fermi_velocity_1e5_m_per_s": 7.47, "resistivity_times_mean_free_path_1e-16_ohm_m2": 10.7}, "ground_state": {"method": "r²SCAN", "program": "dft", "energy_above_hull_meV_per_atom": 44, "magnetic_order": "none"}, "notes_on_the_results": {"notes": ["On their own k-mesh, these sums have 0.45 states per eV and atom at the Fermi level.", "The remaining notes are on the crystal's structure and ground state.", "The crystal lies 44 meV per atom above another structure of this formula, one from our own calculations in space group I4/mmm."]}, "run_times": {"this_property": ["r²SCAN single point with band energies, 3 runs (3 atoms, 9×9×9 k-mesh): from 9 s (bands at 56 k-points) to 23 s (bands at 320 k-points) on 4 vCPUs (Intel Xeon), summing to 45 s.", "BoltzTraP2, band interpolation and Boltzmann transport, 2 runs (3 atoms, 3 bands): 6 s (56 irreducible k-points) and 6 s (120 irreducible k-points) on 4 vCPUs (AMD EPYC).", "Together these used 3.8 vCPU-minutes."]}}